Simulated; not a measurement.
{"formula": "CdIr2O6", "space_group": "P-31m", "property": "magnetic ground state among collinear orders", "method": {"name": "r²SCAN", "program": "The DFT code, and the DFT code for spin–orbit coupling, in r²SCAN's locally collinear form", "known_error": "On insulators without a U in our tests, it told rightly whether a magnet has a net moment or is an antiferromagnet in 124 of 135, missed measured ordered moments by 0.4 μB on average, and gave an order to 9 of 22 that really have none. Its competing phases and elements may have used any of our builds. Put on one zero, their energies agreed within 0.13 meV per atom in nine of ten, but about one magnetic run in fifty ended in another state."}, "notes": ["The moments are spins alone, and a site's is that within a sphere whose radius is about 0.4 of its atom's shortest bond. That holds only a third to three quarters of a 4d or 5d ion's spin.", "The values with spin–orbit coupling rest on a further run, with no atom moved and the spins started along c. All the others leave it out.", "The ground state's two gaps alone don't show whether spin–orbit coupling has inverted the bands.", "With spin–orbit coupling a gap in r²SCAN is usually too narrow, unless the bands are inverted, so it needn't be nearer the real one than the gap without.", "The magnetic orders were compared without spin–orbit coupling, which is strong on Ir, and can change which is lowest."], "caution": "Some of these results are doubtful; see the notes after them.", "values": {"magnetic_order": "antiferromagnetic", "kind_of_order_is_decided_in_this_method": false, "net_moment_μB_per_formula_unit": 0.0, "site_moments_μB": {"Ir": [0.69, -0.69], "O": [0.24, -0.24, 0.0]}, "with_spin_orbit": {"sizes_of_spin_moments_μB": {"Ir": 0.61, "O": {"from": 0.02, "to": 0.21}}}, "without_it_on_the_same_k_points": {"sizes_of_spin_moments_μB": {"Ir": 0.7, "O": {"from": 0.0, "to": 0.24}}}, "list_of_orders": [{"order": "the ground state's order (spins opposed in 1/3 of the Ir–Ir pairs at 3.02 Å and all at 4.66 Å)", "energy_meV_per_magnetic_atom": -43}, {"order": "spins opposed in 1/3 of the Ir–Ir pairs at 3.02 Å and none at 4.66 Å", "energy_meV_per_magnetic_atom": -38}, {"order": "parallel spins", "energy_meV_per_magnetic_atom": 0}, {"order": "spins opposed in none of the Ir–Ir pairs at 3.02 Å and all at 4.66 Å", "energy_meV_per_magnetic_atom": 5.4}, {"order": "spins opposed in all of the Ir–Ir pairs at 3.02 Å and none at 4.66 Å (0.3 μB on Ir)", "energy_meV_per_magnetic_atom": 109}]}, "structure": {"cell": {"a": 5.213, "c": 4.7}, "sites": [["Cd", "1a", 0, 0, 0], ["Ir", "2d", "1/3", "2/3", 0.5], ["O", "6k", 0.3653, 0, 0.2788]], "relaxed_in": "r²SCAN", "starting_structure": "a calculated one, made by putting other elements into a structure from the Materials Project or the Crystallography Open Database and relaxing it with the learned potential PET-OMat"}, "ground_state": {"method": "r²SCAN", "program": "The DFT code, and the DFT code for spin–orbit coupling, in r²SCAN's locally collinear form", "energy_above_hull_meV_per_atom": 63}, "notes_on_the_results": {"notes": ["By their coarse meshes of k-points, the list's energies can be several meV off.", "The magnetic order is undecided, since the states that were compared may fill their orbitals differently. The values are for the one that ends lowest. Spins are opposed in 1/3 of the Ir–Ir pairs at 3.01 Å. The spins form (101) layers 1.1 to 2.2 Å apart, two up and two down.", "This is the lowest state found from 13 collinear starts. The list's distances and energies, per Ir, are from rougher runs with fewer k-points, on the structure relaxed from parallel spins. With the two compared states relaxed and with the full k-points, this state lies 64 meV per Ir below parallel spins. The list leaves out further states, from +70 up. In the list, the states at 0, +5.4 and +109 are metals.", "The starting structure's symmetry leaves electrons in a partly filled degenerate level, which this order's lower symmetry splits. Parallel spins weren't found with it split alike, so the difference between the two isn't a coupling of spins alone.", "In its magnetic order, a distortion strains the crystal by up to 1.2% and shifts atoms by up to 0.02 Å, which is averaged out in the structure that is given. Before that averaging, Ir has 6 O (2 at 1.93, 2 at 1.96 and 2 at 1.98 Å).", "Without a U, the gap in r²SCAN of a compound with moments on an open d shell can be several times too narrow.", "By the formula's charges, its Ir has four 5d electrons, and in an octahedron spin–orbit coupling usually leaves such an ion with no moment (J = 0). So the real crystal may well have no moments on Ir, and no order of them. In our tests K₂OsBr₆ and Ba₂YIrO₆ kept their moments even with the coupling, though both are really non-magnetic (Warzanowski et al., doi:10.1103/PhysRevB.108.125120, 2023; and Hammerath et al., arXiv:1707.06027, 2017).", "The two runs' gaps are 0.23 eV with the coupling and 0.42 eV without it. The gap with the coupling is given as it stands, so its difference from the ground state's own gap includes the change of PAW data. The spins' common axis was held where it started, and another may be lower in energy.", "With spin–orbit coupling, Ir's spin density can point many ways within each atom, and r²SCAN has no unique form for that. The run with it takes the locally collinear form, which follows the spin's direction at each point. The gap and Ir's spin can depend strongly on that choice, and on the code. The projected form, which is the DFT code's default and takes only the spin along one axis, tends to give narrower gaps, and the multicollinear form wider ones. None is known to be the most accurate.", "The integral of the spin density's size, whatever its direction, is 2.86 μB per formula unit with the coupling and 3.24 without it."]}}